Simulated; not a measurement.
{"subject": "A step of wet etching: the Si–Si bond of Si(SiH₃)F₂–SiH₃, attacked in water by OH⁻, with 3 further water molecules", "context": "The cluster is a free molecule that stands for one site of silicon, with no lattice to hold it. The etchant is met in TMAH, KOH and ammonia baths. Clusters and etchants are crossed systematically, so this needn't be a workable etch, and one step's rate isn't a film's etch rate.", "cluster_smiles": "F[Si:1](F)([SiH3])[SiH3:2]", "etchant_smiles": "[OH-:3]", "numbered_atoms": "1 is the centre, 2 leaves it, and 3 or an atom like it attacks. Protons on N, O, S and halogens are free to move, so the names are of the starting forms.", "total_charge": -1, "method": {"search": "A learned potential (OrbMol-v2), with a correction for the solvent that we fitted to DFT, searched at random for the complexes, intermediates and saddles, with protons passing directly or by way of the other molecules. It kept only paths on which the named etchant breaks the named bond, though a water may bind the centre too, and which leave the cluster's other bonds whole. So an attack by another of the molecules, on another bond or on a capping group may be faster. Most of that search ran on a quicker network that we taught to copy the potential, which then refined the lowest. All structures are closed shells, so no path by way of radicals, or of the solid's own electrons and holes, was searched.", "structures_and_vibrations": "B3LYP-D4 in PySCF, in a C-PCM continuum of water with SMD's radii (but at least 2 Å for metals), then converged the lowest candidates, followed each saddle downhill to both its ends by relaxations in short steps, and gave the vibrations, by differences of its forces. Its basis is def2-SVP on H to F, and def2-TZVP on heavier atoms without the main groups' f functions, with diffuse functions on N, chalcogens and halogens. Every structure, vibration and energy here is from DFT or beyond. ", "energies": "Final energies are single points by PySCF, in the def2-TZVPD basis with density fitting, in SMD's continuum of water at 25 °C, with SMD18's radii for Br and I and at least 2 Å for each metal. Elements past Kr have def2's scalar-relativistic core potentials, and there is no other relativity, no spin–orbit coupling and no counterpoise correction. The second continuum is C-PCM, with 1.2 times the van der Waals radii (1.32 Å for H, and at least 2.4 Å for metals) and no surface tensions. The values in a vacuum are on the same structures. There most ions with two or more negative charges don't bind their last electrons, which only the basis holds in. CCSD(T) is a composite estimate of its basis limit in a vacuum, with ωB97M-V's solvation energy added: Hartree–Fock in quadruple zeta, MP2's correlation extrapolated from triple and quadruple zeta (both by PySCF), and Psi4's DLPNO-CCSD(T) less its local MP2 in triple zeta, with its normal cut-offs, but for a tight one on pairs and looser ones on triples. The bases are jun-cc-pV(n+d)Z for H, B to F and Al to Cl, cc-pwCVnZ for the d block, and aug-cc-pwCVnZ less its highest diffuse shell for the heavier p block, with core potentials from Cu on. The d block's outer cores and the heavier p block's d shells are correlated, and other cores are frozen. On 14 small reactions of ours, the local approximation was 0.014 eV (0.6% of their mean size) from canonical CCSD(T) on average, and at most 0.04 eV (3%), and bound every complex a little too weakly.", "charges_and_bond_orders": "Charges, Wiberg's bond orders (both in intrinsic atomic orbitals) and frontier levels are ωB97M-V's in SMD. Atoms are numbered by their lines in that point's own structure, and angles are in degrees.", "free_energies": "A free energy adds to each method's energy the zero-point and thermal terms of a rigid rotor and harmonic oscillator, with Grimme's free-rotor entropy for soft modes, at 1 mol/L. Each state is the lowest arrangement that was found for it, with no symmetry number or entropy of conformers, so values are for one bond. Changes of conformer and of hydrogen bonds, the moves of protons away from an intermediate's centre or within the reactants' and products' complexes, and a metal's uptake of water are all taken to be fast.", "barriers_and_rates": "The barrier is the largest rise in free energy along the path, from the separate reactants, their complex, or any intermediate that is reached before that rise's top. B3LYP-D4, with estimated thermal terms, judges which minima off the path are so reached. But where such a minimum seemed deep enough to raise the barrier, and its way in lay within about 30 kJ/mol of that top, ωB97M-V at 25 °C settles it for all methods. Every method's barrier is along the path that is lowest by ωB97M-V, which needn't be its own lowest. Rates are Eyring's, with no tunnelling or recrossing. The continuum is that of pure water at 25 °C at every temperature, which is a rough stand-in for a hot or concentrated bath, and its own entropy is counted in the energy. Bringing molecules together costs a gas's entropy here, so a barrier from the separate reactants probably grows too fast with temperature, by roughly 15 kJ/mol in 100 K, and these rates give no reliable activation energy."}, "known_errors": "These calculations missed their check against measurements, in every method. On 31 measured rates of molecules in water, ωB97M-V's barriers are 13 kJ/mol (17%) off on average, which is over a hundredfold in rate. It orders 49 of 53 clearly different pairs of molecules' rates rightly, but its differences are about as far off as the measured ones are large. Against 19 etch rates of Si, Ge and their compounds, each taken as one site's barrier, it's 27 kJ/mol (30%) off, and orders only 16 of 21 clear pairs rightly, so it doesn't predict selectivities. Its 22 activation energies are 30 kJ/mol (51%) too low on average. No molecule tested an oxidation, fluoride's attack on Si, or any bond of Si or Ge but Si–O, and nothing tested HfO₂, ZrO₂, a low-k film or any III–V compound but AlN. For Si–Si and Si–H bonds, ωB97M-V's barriers are 4 kJ/mol (5%) off on average against five etch rates of silicon, in baths with no oxidant. Water's own path also runs in such a bath, so a barrier above water's doesn't mean that this etchant slows the step. In our own tests, three new searches in place of the one, with an earlier and less thorough way of following them up, moved 102 barriers by 4 kJ/mol (6%) on average, 13 of them by over 10, and by at most 26. Converging and vibrating the structures again in a triple-zeta basis on every atom moved 21 smaller cases' barriers by 1.2 kJ/mol (1.4%) on average, and by at most 4. The forces leave out the grid's response. Adding it, on a finer grid, moved 34 structures' free energies by 0.3 kJ/mol on average (0.4% of a typical barrier), and by at most 3.", "separate_reactants": {"about": "The zero of every level is the cluster alone at 1 mol/L, and the etchant together with its waters at 1 mol/L, each in the continuum.", "cluster": {"centre": "Si2", "centre's_charge": 1.17, "centre's_neighbours": [{"atoms": "Si2–Si5", "group": "SiH₃, which leaves", "length_ang": 2.356, "bond_order": 0.94, "charge": 0.35}, {"atoms": "Si2–F1", "group": "F", "length_ang": 1.63, "bond_order": 0.62, "charge": -0.58, "hydrogen_bonds_accepted": 0, "angle_from_the_leaving_atom": 108}, {"atoms": "Si2–F3", "group": "F", "length_ang": 1.63, "bond_order": 0.62, "charge": -0.58, "hydrogen_bonds_accepted": 0, "angle_from_the_leaving_atom": 108}, {"atoms": "Si2–Si4", "group": "SiH₃", "length_ang": 2.356, "bond_order": 0.94, "charge": 0.35, "angle_from_the_leaving_atom": 120}], "highest_filled_eV": -9.652, "lowest_empty_eV": 0.825}, "etchant_with_its_waters": {"molecules": "OH⁻ + 3 H₂O", "highest_filled_eV": -9.85}}, "mechanism": "associative: the centre takes a new group, and the bond breaks afterwards", "lowest_path_found": [{"point": "the reactants' complex", "molecules": "Si₃H₆F₂ + OH⁻ + 3 H₂O", "free_energy_at_25_C_kJ_per_mol": {"ωB97M-V": 26.8, "PBE0-D3(BJ)": 37.3, "r²SCAN-D4": 28.7, "LC-ωPBE-D3(BJ)": 34.1, "CCSD(T)": 38.1, "ωB97M-V in C-PCM": 24.2}, "energy_without_thermal_terms_by_ωB97M-V_kJ_per_mol": -40.4, "centre": "Si2", "centre's_charge": 1.15, "centre's_neighbours": [{"atoms": "Si2–Si5", "group": "SiH₃, which leaves", "length_ang": 2.339, "bond_order": 0.94, "charge": 0.36}, {"atoms": "Si2–F1", "group": "F", "length_ang": 1.66, "bond_order": 0.56, "charge": -0.61, "hydrogen_bonds_accepted": 0, "angle_from_the_leaving_atom": 104}, {"atoms": "Si2–F3", "group": "F", "length_ang": 1.647, "bond_order": 0.59, "charge": -0.6, "hydrogen_bonds_accepted": 0, "angle_from_the_leaving_atom": 108}, {"atoms": "Si2–Si4", "group": "SiH₃", "length_ang": 2.338, "bond_order": 0.94, "charge": 0.35, "angle_from_the_leaving_atom": 130}]}, {"point": "saddle 1", "what": "Between the two ends of its descents, Si2–O6 forms, H18 moves from O8 to O7 and H20 moves from O6 to O8.", "unstable_mode_per_cm": "754i", "that_mode_mostly_changes": ["O7–H18", "O8–H18"], "free_energy_at_25_C_kJ_per_mol": {"ωB97M-V": 31.5, "PBE0-D3(BJ)": 34.4, "r²SCAN-D4": 26.4, "LC-ωPBE-D3(BJ)": 35.5, "CCSD(T)": 40.5, "ωB97M-V in C-PCM": 31.9}, "energy_without_thermal_terms_by_ωB97M-V_kJ_per_mol": -28.2, "centre": "Si2", "centre's_charge": 1.15, "centre's_neighbours": [{"atoms": "Si2–Si5", "group": "SiH₃, which leaves", "length_ang": 2.348, "bond_order": 0.94, "charge": 0.35}, {"atoms": "Si2–F1", "group": "F", "length_ang": 1.654, "bond_order": 0.57, "charge": -0.61, "hydrogen_bonds_accepted": 0, "angle_from_the_leaving_atom": 104}, {"atoms": "Si2–F3", "group": "F", "length_ang": 1.633, "bond_order": 0.61, "charge": -0.59, "hydrogen_bonds_accepted": 0, "angle_from_the_leaving_atom": 112}, {"atoms": "Si2–Si4", "group": "SiH₃", "length_ang": 2.348, "bond_order": 0.94, "charge": 0.35, "angle_from_the_leaving_atom": 122}, {"atoms": "Si2–O6", "group": "OH₂", "length_ang": 2.561, "bond_order": 0.12, "charge": -0.77, "hydrogen_bonds_accepted": 1, "angle_from_the_leaving_atom": 76}], "other_changing_bonds": [{"atoms": "O6–H20", "length_ang": 1.023, "bond_order": 0.67}, {"atoms": "O7–H18", "length_ang": 1.265, "bond_order": 0.39}, {"atoms": "O8–H18", "length_ang": 1.169, "bond_order": 0.48}, {"atoms": "O8–H20", "length_ang": 1.563, "bond_order": 0.19}]}, {"point": "intermediate 1", "what": "an adduct", "molecules": "Si₃H₇OF₂⁻ + 3 H₂O", "free_energy_at_25_C_kJ_per_mol": {"ωB97M-V": -56.8, "PBE0-D3(BJ)": -47.0, "r²SCAN-D4": -51.0, "LC-ωPBE-D3(BJ)": -51.9, "CCSD(T)": -47.8, "ωB97M-V in C-PCM": -59.1}, "energy_without_thermal_terms_by_ωB97M-V_kJ_per_mol": -131.5, "centre": "Si2", "centre's_charge": 1.18, "centre's_neighbours": [{"atoms": "Si2–Si5", "group": "SiH₃, which leaves", "length_ang": 2.358, "bond_order": 0.91, "charge": 0.28}, {"atoms": "Si2–F1", "group": "F", "length_ang": 1.814, "bond_order": 0.4, "charge": -0.65, "hydrogen_bonds_accepted": 1, "angle_from_the_leaving_atom": 91}, {"atoms": "Si2–F3", "group": "F", "length_ang": 1.745, "bond_order": 0.45, "charge": -0.67, "hydrogen_bonds_accepted": 0, "angle_from_the_leaving_atom": 89}, {"atoms": "Si2–Si4", "group": "SiH₃", "length_ang": 2.356, "bond_order": 0.91, "charge": 0.31, "angle_from_the_leaving_atom": 122}, {"atoms": "Si2–O6", "group": "OH", "length_ang": 1.703, "bond_order": 0.68, "charge": -0.87, "hydrogen_bonds_accepted": 1, "angle_from_the_leaving_atom": 119}]}, {"point": "saddle 2", "what": "Between the two ends of its descents, Si2–Si5 breaks.", "unstable_mode_per_cm": "96i", "that_mode_mostly_changes": ["Si2–Si5"], "free_energy_at_25_C_kJ_per_mol": {"ωB97M-V": -13.4, "PBE0-D3(BJ)": -5.8, "r²SCAN-D4": -10.6, "LC-ωPBE-D3(BJ)": 7.9, "CCSD(T)": -3.3, "ωB97M-V in C-PCM": -19.5}, "energy_without_thermal_terms_by_ωB97M-V_kJ_per_mol": -85.3, "centre": "Si2", "centre's_charge": 1.55, "centre's_neighbours": [{"atoms": "Si2–Si5", "group": "SiH₃, which leaves", "length_ang": 3.247, "bond_order": 0.2, "charge": -0.25}, {"atoms": "Si2–F1", "group": "F", "length_ang": 1.646, "bond_order": 0.57, "charge": -0.61, "hydrogen_bonds_accepted": 0, "angle_from_the_leaving_atom": 167}, {"atoms": "Si2–F3", "group": "F", "length_ang": 1.625, "bond_order": 0.61, "charge": -0.58, "hydrogen_bonds_accepted": 0, "angle_from_the_leaving_atom": 72}, {"atoms": "Si2–Si4", "group": "SiH₃", "length_ang": 2.322, "bond_order": 0.93, "charge": 0.31, "angle_from_the_leaving_atom": 76}, {"atoms": "Si2–O8", "group": "OH", "length_ang": 1.635, "bond_order": 0.77, "charge": -0.9, "hydrogen_bonds_accepted": 1, "angle_from_the_leaving_atom": 91}]}, {"point": "intermediate 2", "what": "an intermediate with the bond broken and a new group on the centre", "molecules": "Si₂H₄OF₂ + SiH₃⁻ + 3 H₂O", "free_energy_at_25_C_kJ_per_mol": {"ωB97M-V": -23.5, "PBE0-D3(BJ)": -17.3, "r²SCAN-D4": -23.1, "LC-ωPBE-D3(BJ)": -1.8, "CCSD(T)": -15.9, "ωB97M-V in C-PCM": -29.8}, "energy_without_thermal_terms_by_ωB97M-V_kJ_per_mol": -88.5, "centre": "Si2", "centre's_charge": 1.64, "centre's_neighbours": [{"atoms": "Si2–Si5", "group": "SiH₃, which leaves", "length_ang": 4.76, "bond_order": 0, "charge": -0.3}, {"atoms": "Si2–F1", "group": "F", "length_ang": 1.617, "bond_order": 0.62, "charge": -0.59, "hydrogen_bonds_accepted": 0, "angle_from_the_leaving_atom": 166}, {"atoms": "Si2–F3", "group": "F", "length_ang": 1.628, "bond_order": 0.6, "charge": -0.58, "hydrogen_bonds_accepted": 1, "angle_from_the_leaving_atom": 86}, {"atoms": "Si2–Si4", "group": "SiH₃", "length_ang": 2.342, "bond_order": 0.92, "charge": 0.31, "angle_from_the_leaving_atom": 57}, {"atoms": "Si2–O8", "group": "OH", "length_ang": 1.606, "bond_order": 0.84, "charge": -0.94, "hydrogen_bonds_accepted": 0, "angle_from_the_leaving_atom": 81}]}, {"point": "saddle 3", "what": "Between the two ends of its descents, H21 moves from O9 to O8 and H22 moves from O8 to Si5.", "unstable_mode_per_cm": "1185i", "that_mode_mostly_changes": ["O8–H22", "Si5–H22"], "free_energy_at_25_C_kJ_per_mol": {"ωB97M-V": -14.2, "PBE0-D3(BJ)": -10.9, "r²SCAN-D4": -24.3, "LC-ωPBE-D3(BJ)": 0.9, "CCSD(T)": -4.8, "ωB97M-V in C-PCM": -21.1}, "energy_without_thermal_terms_by_ωB97M-V_kJ_per_mol": -66.6, "centre": "Si2", "centre's_charge": 1.63, "centre's_neighbours": [{"atoms": "Si2–Si5", "group": "SiH₃, which leaves", "length_ang": 4.15, "bond_order": 0, "charge": -0.02}, {"atoms": "Si2–F1", "group": "F", "length_ang": 1.619, "bond_order": 0.62, "charge": -0.59, "hydrogen_bonds_accepted": 0, "angle_from_the_leaving_atom": 68}, {"atoms": "Si2–F3", "group": "F", "length_ang": 1.619, "bond_order": 0.62, "charge": -0.59, "hydrogen_bonds_accepted": 0, "angle_from_the_leaving_atom": 169}, {"atoms": "Si2–Si4", "group": "SiH₃", "length_ang": 2.34, "bond_order": 0.91, "charge": 0.3, "angle_from_the_leaving_atom": 70}, {"atoms": "Si2–O9", "group": "OH", "length_ang": 1.608, "bond_order": 0.83, "charge": -0.95, "hydrogen_bonds_accepted": 1, "angle_from_the_leaving_atom": 84}], "other_changing_bonds": [{"atoms": "Si5–H22", "length_ang": 1.856, "bond_order": 0.55}, {"atoms": "O8–H21", "length_ang": 1.455, "bond_order": 0.24}, {"atoms": "O8–H22", "length_ang": 1.233, "bond_order": 0.4}, {"atoms": "O9–H21", "length_ang": 1.054, "bond_order": 0.6}]}, {"point": "the products' complex", "molecules": "Si₂H₅O₂F₂⁻ + SiH₄ + 2 H₂O", "free_energy_at_25_C_kJ_per_mol": {"ωB97M-V": -175.0, "PBE0-D3(BJ)": -144.0, "r²SCAN-D4": -162.3, "LC-ωPBE-D3(BJ)": -157.8, "CCSD(T)": -166.2, "ωB97M-V in C-PCM": -178.3}, "energy_without_thermal_terms_by_ωB97M-V_kJ_per_mol": -240.9, "centre": "Si2", "centre's_charge": 1.6, "centre's_neighbours": [{"atoms": "Si2–Si5", "group": "SiH₄, which leaves", "length_ang": 4.523, "bond_order": 0, "charge": 0.57}, {"atoms": "Si2–F1", "group": "F", "length_ang": 1.763, "bond_order": 0.44, "charge": -0.67, "hydrogen_bonds_accepted": 0}, {"atoms": "Si2–F3", "group": "F", "length_ang": 1.716, "bond_order": 0.47, "charge": -0.66, "hydrogen_bonds_accepted": 0}, {"atoms": "Si2–Si4", "group": "SiH₃", "length_ang": 2.351, "bond_order": 0.88, "charge": 0.27}, {"atoms": "Si2–O6", "group": "OH", "length_ang": 1.691, "bond_order": 0.68, "charge": -0.88, "hydrogen_bonds_accepted": 1}, {"atoms": "Si2–O9", "group": "OH", "length_ang": 1.693, "bond_order": 0.67, "charge": -0.88, "hydrogen_bonds_accepted": 1}], "imaginary_modes_counted_as_real_per_cm": ["2i"]}], "barrier": {"at_25_C_kJ_per_mol": {"ωB97M-V": 43.4, "PBE0-D3(BJ)": 41.2, "r²SCAN-D4": 40.4, "LC-ωPBE-D3(BJ)": 59.8, "CCSD(T)": 44.6, "ωB97M-V in C-PCM": 39.7}, "range_over_the_methods_kJ_per_mol": 20.1, "that_range_as_percent_of_ωB97M-V's_barrier": 46, "by_ωB97M-V_it_runs": "from intermediate 1 to saddle 2", "its_parts_by_ωB97M-V_kJ_per_mol": {"energy_in_a_vacuum": 43.7, "the_continuum": 2.5, "zero_point_energy": -4.0, "thermal_enthalpy": -1.8, "minus_T_times_entropy": 3.0}, "the_same_rise_by_the_structures'_B3LYP-D4_kJ_per_mol": 53.2}, "rates": [{"celsius": 25, "barrier_by_ωB97M-V_kJ_per_mol": 43.4, "log10_of_the_rate_per_second_with_1_mol_per_L_of_etchant": {"ωB97M-V": 5.2, "PBE0-D3(BJ)": 5.6, "r²SCAN-D4": 5.7, "LC-ωPBE-D3(BJ)": 2.3, "CCSD(T)": 5.0, "ωB97M-V in C-PCM": 5.8}}, {"celsius": 80, "barrier_by_ωB97M-V_kJ_per_mol": 43.6, "log10_of_the_rate_per_second_with_1_mol_per_L_of_etchant": {"ωB97M-V": 6.4, "PBE0-D3(BJ)": 5.8, "r²SCAN-D4": 6.9, "LC-ωPBE-D3(BJ)": 4.0, "CCSD(T)": 5.3, "ωB97M-V in C-PCM": 6.6}}], "another_path": {"mechanism": "associative: the centre takes a new group, and the bond breaks afterwards", "points": ["the reactants' complex", "saddle 1", "intermediate 1", {"point": "saddle 4", "what": "Between the two ends of its descents, Si2–Si5 breaks and H19 moves from O7 to Si5.", "unstable_mode_per_cm": "92i", "that_mode_mostly_changes": ["Si5–H19", "Si2–Si5"], "free_energy_at_25_C_kJ_per_mol": {"ωB97M-V": -13.1, "PBE0-D3(BJ)": -3.3, "r²SCAN-D4": -5.3, "LC-ωPBE-D3(BJ)": 9.3, "CCSD(T)": -7.2, "ωB97M-V in C-PCM": -17.4}, "energy_without_thermal_terms_by_ωB97M-V_kJ_per_mol": -80.2, "centre": "Si2", "centre's_charge": 1.57, "centre's_neighbours": [{"atoms": "Si2–Si5", "group": "SiH₃, which leaves", "length_ang": 3.399, "bond_order": 0.14, "charge": -0.26}, {"atoms": "Si2–F1", "group": "F", "length_ang": 1.627, "bond_order": 0.6, "charge": -0.59, "hydrogen_bonds_accepted": 0, "angle_from_the_leaving_atom": 174}, {"atoms": "Si2–F3", "group": "F", "length_ang": 1.626, "bond_order": 0.6, "charge": -0.57, "hydrogen_bonds_accepted": 1, "angle_from_the_leaving_atom": 83}, {"atoms": "Si2–Si4", "group": "SiH₃", "length_ang": 2.324, "bond_order": 0.93, "charge": 0.33, "angle_from_the_leaving_atom": 74}, {"atoms": "Si2–O7", "group": "OH", "length_ang": 1.644, "bond_order": 0.75, "charge": -0.89, "hydrogen_bonds_accepted": 1, "angle_from_the_leaving_atom": 74}], "other_changing_bonds": [{"atoms": "Si5–H19", "length_ang": 2.504, "bond_order": 0.08}]}, "the products' complex"], "barrier_at_25_C_kJ_per_mol": {"ωB97M-V": 43.7, "PBE0-D3(BJ)": 43.7, "r²SCAN-D4": 45.7, "LC-ωPBE-D3(BJ)": 61.2, "CCSD(T)": 40.7, "ωB97M-V in C-PCM": 41.7}}, "net_reaction": {"about": "That bond's reaction with the neutral reagent, between separate molecules in the continuum with no explicit water, each at 1 mol/L but for water, which is pure. Against eight measured equilibria, ωB97M-V's net reactions are 28 kJ/mol (109%) too favourable for the four in which HF replaces a borate's OH, and 6 (47%) off on average for the rest.", "smiles": "F[Si](F)([SiH3])[SiH3] + O >> O[Si](F)(F)[SiH3] + [SiH4]", "free_energy_at_25_C_kJ_per_mol": {"ωB97M-V": -133.8, "PBE0-D3(BJ)": -112.8, "r²SCAN-D4": -127.5, "LC-ωPBE-D3(BJ)": -120.1, "CCSD(T)": -129.5, "ωB97M-V in C-PCM": -138.4}, "energy_without_thermal_terms_by_ωB97M-V_kJ_per_mol": -118.2}, "other_saddles_or_held_points": {"about": "These are the structures' own B3LYP-D4 energies, with no thermal terms, above the reactants' complex. None is on the paths above.", "list": [{"between": ["intermediate 1", "an adduct"], "is_a_saddle": true, "energy_kJ_per_mol": 0.2, "changing_bonds_ang": ["O–H 1.49", "O–H 1.16", "O–H 1.05", "O–H 1.28"]}, {"between": ["the reactants' complex", "an adduct"], "is_a_saddle": false, "energy_kJ_per_mol": 14.5, "changing_bonds_ang": ["Si–O 3.37"]}]}, "starts_in_the_search": 8224, "series": ["Si–SiH₃, with F or SiH₃ on the centre, in which what changes is the number of SiH₃ groups on the centre", "Si(SiH₃)–SiH₃, with H or F on the centre, in which what changes is the number of F groups on the centre", "Si(SiH₃)–SiH₃, with OH or F on the centre, in which what changes is the number of F groups on the centre", "MF₂ with two M′H₃ groups, one of which leaves, in which what changes is the elements M and M′", "Si(SiH₃)F₂–SiH₃ with each etchant"], "structures_ang": {"the separate cluster": ["F 0.910 0.989 1.767", "Si 0.670 0.075 0.439", "F 2.112 -0.649 0.212", "Si 0.292 1.518 -1.384", "Si -0.909 -1.588 0.980", "H 1.452 2.432 -1.536", "H -0.944 2.298 -1.127", "H 0.124 0.700 -2.611", "H -2.196 -0.929 1.316", "H -0.420 -2.374 2.141", "H -1.090 -2.474 -0.197"], "the reactants' complex": ["F -1.214 2.754 1.116", "Si 0.035 1.721 0.755", "F 1.262 2.649 1.345", "Si -0.279 -0.076 2.217", "Si 0.142 1.766 -1.580", "O -2.213 0.101 -0.328", "O -1.039 -2.159 -1.284", "O 1.457 -2.068 -0.743", "O 2.029 0.211 0.188", "H -1.573 0.063 2.943", "H -0.261 -1.393 1.546", "H 0.806 -0.058 3.238", "H 1.370 2.498 -1.998", "H 0.183 0.410 -2.173", "H -1.025 2.496 -2.144", "H -2.897 -0.151 0.310", "H -1.372 -2.970 -0.875", "H -1.824 -0.758 -0.643", "H -0.022 -2.141 -1.075", "H 1.973 -2.230 -1.545", "H 2.645 0.080 0.923", "H 1.818 -0.745 -0.194"], "saddle 1": ["F -0.041 -3.150 -1.501", "Si 0.065 -1.555 -1.075", "F -0.497 -1.665 0.454", "Si 2.367 -1.092 -1.113", "Si -1.458 -0.474 -2.498", "O 0.122 0.886 -0.305", "O -0.945 0.746 3.356", "O 1.095 1.097 2.079", "O -2.353 1.295 1.135", "H 2.627 0.041 -2.036", "H 2.840 -0.735 0.249", "H 3.136 -2.274 -1.588", "H -0.783 0.663 -3.173", "H -2.618 0.031 -1.723", "H -1.956 -1.412 -3.540", "H 1.700 0.363 2.259", "H -1.892 1.119 2.006", "H 0.142 0.924 2.733", "H 0.510 1.576 -0.863", "H 0.558 0.982 0.616", "H -0.994 1.425 4.044", "H -1.627 1.214 0.486"], "intermediate 1": ["F 0.964 1.410 -0.717", "Si -0.588 0.500 -0.951", "F -2.096 -0.359 -1.136", "Si -0.924 1.834 -2.863", "Si 0.564 -1.555 -1.038", "O -1.131 1.074 0.558", "O 2.376 0.996 1.627", "O -1.502 -0.870 2.449", "O 1.198 -1.271 2.773", "H 0.165 1.610 -3.858", "H -2.211 1.595 -3.579", "H -0.883 3.287 -2.520", "H 0.459 -2.136 -2.411", "H 2.017 -1.487 -0.717", "H -0.042 -2.562 -0.119", "H -0.500 1.673 0.986", "H 1.908 1.146 0.781", "H 1.957 0.189 2.003", "H -1.453 -0.173 1.748", "H -1.941 -1.621 2.022", "H 1.445 -2.082 2.303", "H 0.218 -1.198 2.658"], "saddle 2": ["F 0.527 -2.199 2.036", "Si 0.253 -0.643 1.574", "F 0.126 -0.007 3.064", "Si 2.092 -0.061 0.282", "Si 0.057 2.586 1.296", "O -0.589 -0.768 -2.894", "O -1.780 0.915 -1.061", "O -1.204 -0.834 0.857", "O -1.173 -2.828 -1.149", "H 2.898 0.993 0.941", "H 2.991 -1.237 0.057", "H 1.613 0.393 -1.045", "H 0.110 3.832 0.416", "H -1.124 2.999 2.166", "H 1.175 2.962 2.253", "H 0.364 -0.592 -2.864", "H -1.337 0.405 -1.785", "H -1.086 1.508 -0.704", "H -1.227 -2.253 -0.355", "H -1.511 -0.146 0.198", "H -0.460 -3.454 -0.953", "H -0.716 -1.570 -2.331"], "intermediate 2": ["F 2.467 -0.745 3.109", "Si 1.527 -0.380 1.845", "F 0.273 0.384 2.545", "Si 2.632 1.110 0.416", "Si -0.275 1.103 -2.303", "O -2.880 -1.746 0.628", "O -0.516 -1.953 -0.797", "O 1.046 -1.793 1.251", "O -2.003 0.854 0.652", "H 3.085 0.379 -0.790", "H 1.720 2.215 0.042", "H 3.810 1.659 1.137", "H 1.104 0.973 -2.935", "H -0.264 2.616 -2.118", "H -1.090 1.068 -3.593", "H -3.711 -1.799 0.132", "H -0.488 -1.035 -1.183", "H -1.406 -2.000 -0.371", "H -1.366 0.910 1.383", "H 0.447 -1.860 0.427", "H -2.673 -0.780 0.686", "H -1.439 0.819 -0.164"], "saddle 3": ["F 2.205 1.772 -1.099", "Si 1.382 1.569 0.280", "F 2.045 2.687 1.247", "Si -0.891 2.046 -0.005", "Si -0.180 -0.756 -2.782", "O -0.003 -0.158 3.298", "O -1.558 -1.762 1.602", "O 0.604 -1.873 -0.013", "O 1.735 0.148 0.944", "H -1.084 3.003 -1.121", "H -1.386 2.655 1.256", "H -1.632 0.791 -0.269", "H -0.157 0.754 -2.889", "H 0.615 -1.139 -4.012", "H -1.590 -1.046 -3.252", "H -0.633 -0.707 2.776", "H -0.794 -1.877 0.975", "H -2.190 -1.209 1.118", "H 0.732 -0.023 2.673", "H 1.158 -2.660 -0.137", "H 1.311 -0.735 0.554", "H 0.311 -1.477 -1.143"], "the products' complex": ["F -1.691 0.820 0.935", "Si -1.089 -0.759 0.431", "F -0.491 -2.286 -0.073", "Si -3.162 -1.641 1.103", "Si 1.596 2.831 -0.166", "O 0.205 -0.626 1.510", "O 1.629 -0.543 -2.266", "O 2.722 -0.966 0.306", "O -0.846 -0.173 -1.139", "H -3.307 -3.118 0.949", "H -3.435 -1.334 2.538", "H -4.280 -1.022 0.330", "H 2.821 2.252 -0.767", "H 0.434 2.567 -1.048", "H 1.771 4.298 -0.016", "H 1.875 -0.874 0.794", "H 0.712 -0.439 -1.913", "H 1.600 -1.349 -2.803", "H 1.357 2.227 1.166", "H 0.209 0.215 1.991", "H -1.078 0.763 -1.233", "H 2.450 -0.844 -0.630"], "saddle 4": ["F -1.197 -0.512 -3.069", "Si -0.242 -0.022 -1.846", "F -1.254 0.991 -1.076", "Si 1.613 1.062 -2.734", "Si 1.770 0.680 0.803", "O -2.133 1.599 1.687", "O -0.064 -1.426 -1.010", "O -1.035 -0.712 2.795", "O -2.011 -2.361 0.797", "H 1.857 2.329 -2.006", "H 2.780 0.156 -2.621", "H 1.392 1.379 -4.175", "H 3.275 0.899 0.825", "H 1.630 0.147 2.232", "H 1.336 2.109 1.088", "H -1.851 1.516 0.762", "H -1.901 -3.314 0.933", "H -1.756 0.798 2.120", "H 0.609 -1.241 -0.308", "H -0.089 -0.581 2.605", "H -1.384 -2.133 0.078", "H -1.344 -1.362 2.119"]}, "run_times": ["search by a learned potential (OrbMol-v2) plus a model of solvation, 3 runs (11 to 22 atoms): 17 to 1,055 s each on 16 vCPUs (AMD EPYC, Intel Xeon).", "convergence of saddles, with the descents to their ends, by B3LYP-D4 in C-PCM water, in PySCF, 6 runs (22 atoms): 285 to 504 s each on 8 vCPUs (AMD EPYC, Intel Xeon).", "relaxation of the lowest candidates by B3LYP-D4 in C-PCM water, in PySCF, 4 runs (22 atoms): 222 to 359 s each on 8 vCPUs (AMD EPYC, Intel Xeon).", "vibrations by B3LYP-D4 in C-PCM water, in PySCF, 8 runs (22 atoms): 333 to 451 s each on 16 vCPUs (AMD EPYC, Intel Xeon).", "relaxation of the lowest candidates by B3LYP-D4 in C-PCM water, in PySCF, 5 runs (3 to 11 atoms): 15 to 108 s each on 4 vCPUs (AMD EPYC).", "vibrations by B3LYP-D4 in C-PCM water, in PySCF, 5 runs (3 to 11 atoms): 7 to 132 s each on 4 vCPUs (AMD EPYC).", "search by a learned potential (OrbMol-v2) plus a model of solvation, 3 runs (3 to 9 atoms): 10 to 184 s each on 4 vCPUs (AMD EPYC).", "def2-TZVPD single points in PySCF, in four functionals in SMD water, and in ωB97M-V also in C-PCM and a vacuum, 13 runs (3 to 22 atoms): 18 to 461 s each on 4 vCPUs (AMD EPYC)."]}